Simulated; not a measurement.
{"formula": "Ag4TeSe", "space_group": "Amm2", "property": "orbital make-up of the electronic states", "method": {"name": "r²SCAN, with Löwdin's projections of the states", "program": "our DFT code", "known_error": "In our tests on 61 crystals, our DFT code and VASP agreed within 0.05 eV on a centre and 1 point on a share nine times in ten, but another choice of orbitals often changes a share by 10 to 60% of itself, and typically moves a centre by 0.1 eV, or by 0.3 for an early metal's d and 0.7 for a metal's p."}, "notes": ["Our DFT code projects the states on free atoms' orbitals, made orthogonal by Löwdin's method, and our own script averages over energy, so counts and shares are approximate.", "A shell's centre is the mean energy of the middle 80% of its filled states, over all its element's atoms, and its marks are the means around their 10% and 90% points. Its count includes its share of the bonds, so a formally empty shell has one too.", "Energies are from the Fermi level, and states are counted down to −12 eV, or −17 for Te 5s, Te 5p and Se 4p. A shell may have gaps between its marks, so its centre is a mean and needn't be a level. Weight in a distant band can pull a mark far out, and the centre too.", "Densities of states are of both spins, and are converged to about 5%, except beside narrow peaks and in dips. Those at the Fermi level are averaged over about 0.1 eV, so beside a steep edge they take in its tail.", "The rest of the states lies in shells that aren't named, such as most elements' outer s, or in no orbital, as between the atoms. Most metals' empty p shells aren't projected on, so their neighbours' counts and shares take in part of that weight.", "These states are calculated without spin–orbit coupling, which would split Se 4p and Te 5p.", "The remaining notes are on the crystal's structure and ground state.", "r²SCAN puts Cu's and Ag's filled d levels too high, so such a compound's gap is typically 0.6 to 1.1 eV too narrow, and can close."], "structure": {"cell": {"a": 6.393, "b": 7.078, "c": 6.038}, "sites": [["Ag", "8f", 0.2612, 0.203, 0], ["Te", "2a", 0, 0, 0.3093], ["Se", "2b", 0.5, 0, 0.7032]], "relaxed_in": "r²SCAN", "starting_structure": "a calculated one from the Alexandria database"}, "values": {"filled_shells": {"Ag 4d": {"electrons_per_atom": 9.9, "centre_eV": -4.33, "lower_mark_eV": -5.5, "upper_mark_eV": -3.0}, "Te 5s": {"electrons_per_atom": 1.8, "centre_eV": -11.81, "lower_mark_eV": -12.0, "upper_mark_eV": -7.2}, "Te 5p": {"electrons_per_atom": 4.8, "centre_eV": -3.24, "lower_mark_eV": -5.8, "upper_mark_eV": -0.7}, "Se 4p": {"electrons_per_atom": 4.9, "centre_eV": -3.44, "lower_mark_eV": -5.8, "upper_mark_eV": -0.9}}, "states_at_the_fermi_level_per_eV_per_atom": 0.012, "mean_states_per_eV_per_atom_in_ranges_from_the_fermi_level": {"−1.5 to 0 eV": 0.4, "−0.3 to 0 eV": 0.06, "0 to 0.3 eV": 0.007, "0 to 1.5 eV": 0.098}, "shares_at_the_fermi_level_percent": {"Se 4p": 37, "Te 5p": 37, "Ag 4d": 21, "Te 5s": 1, "the rest": 5}, "states_at_the_fermi_level_per_eV_per_atom_of_its_element": {"Ag 4d": 0.004, "Te 5s": 0.0, "Te 5p": 0.025, "Se 4p": 0.026}}, "ground_state": {"method": "r²SCAN", "program": "our DFT code", "energy_above_hull_meV_per_atom": 30, "magnetic_order": "none"}, "notes_on_the_results": {"notes": ["Within 1.5 eV of the Fermi level the density of states, per eV and atom and averaged over about 0.1 eV, is highest (0.62) at the lower end of that range. Within 1.5 eV of the Fermi level it is lowest (0.005) at +0.10 eV."]}, "run_times": {"this_property": ["Our DFT code, r²SCAN single point with density of states (6 atoms, 384 k-points, 2,156-point k-mesh for the density of states): 32 s on 16 vCPUs (AMD EPYC)."]}}